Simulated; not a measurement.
{"formula": "KTi6S8", "space_group": "P-3", "property": "optical response and colour of a metal", "method": {"name": "r²SCAN", "program": "dft", "known_error": "In our tests on 21 metals, its reflectance near 633 nm missed the measured one by 4 percentage points in the median, but by 19 to 28 in copper, TiN and AuAl₂, and in an earlier test by 38 in VN."}, "notes": ["The spectrum is that of independent particles, without local fields or spin–orbit coupling. The free electrons' damping isn't calculated, but taken as 0.1 eV. The transitions between bands are smeared by 0.1 eV, and their lifetimes, which would smooth peaks and dips, are left out.", "A reflectance is a flat surface's at normal incidence, and the colour is that of its mirror reflection in daylight. They and ε are means over polarisations. The film is free-standing and has that mean ε, and the sunlight is AM1.5G. The sphere is far smaller than the wavelength, and a value for a range is a mean over photon energy. The dip is the lowest clear local minimum from 390 to 750 nm, and its place is only rough.", "The lowest plasmon is taken as the first energy at which ε₁ rises through zero with an ε₂ under 2, or under 5 if that zero is sharp. The strongest peak of energy loss can lie far higher. Over 8 eV ε₁ often grazes zero, so the plasmon can be many eV wide, and another zero could have counted. Its energy hasn't been tested against measurement."], "structure": {"cell": {"a": 9.454, "c": 3.449}, "sites": [["K", "1a", 0, 0, 0], ["Ti", "6g", 0.1351, 0.4895, 0.2495], ["S", "2d", "1/3", "2/3", 0.7497], ["S", "6g", 0.0475, 0.6921, 0.2512]], "relaxed_in": "r²SCAN", "starting_structure": "a guess, made by putting other elements into another crystal's structure, and relaxing or resizing it with learned potentials"}, "values": {"unscreened_plasma_energy_of_free_electrons_eV": 2.15, "least_unscreened_plasma_energy_over_polarisations_eV": 1.9, "polarisation_of_plasmon_and_onset": "along c", "lowest_plasmon_eV": 8.4, "interband_onset_eV": null, "reflectance_percent": {"450 nm": 37, "550 nm": 34, "633 nm": 42, "650 nm": 42}, "permittivity_at_633_nm": {"ε1": -0.33, "ε2": 9.5}, "dip_in_reflectance": {"wavelength_nm": 520, "reflectance_percent": 31}, "interband_ε2": {"0.5 eV": 34, "0.75 eV": 32, "1 eV": 37, "1.25 eV": 19, "1.5 eV": 11, "2 eV": 8.8, "3 eV": 4.6, "5 eV": 6.7}, "plasmonic_quality_−ε1/ε2_at_633_nm": 0.03, "colour_CIELAB": {"L*": 66, "a*": 7, "b*": 1, "C*": 7}, "sunlight_absorbed_by_an_opaque_piece_percent": 53, "daylight_through_a_10_nm_film_percent": 49, "width_of_hyperbolic_range_eV": 0.0, "absorption_of_a_small_sphere_in_water_um2_per_um3": {"400 to 700 nm": 26, "700 to 1350 nm": 9.8}, "mean_interband_ε2_from_800_to_2500_nm": 27}, "ground_state": {"method": "r²SCAN", "program": "dft", "energy_above_hull_meV_per_atom": 0, "magnetic_order": "none"}, "notes_on_the_results": {"notes": ["The free electrons' plasma energy is 2.15 eV (1.9 across c and 2.6 along c). The plasmon is given for light polarised along c, where the crystal conducts best. That polarisation's ε₁ first rises through zero at 1.62 eV, but with an ε₂ of 11 that is too damped to count as a plasmon. The lowest zero that is sharp, or has little loss, is the plasmon at 8.40 eV. By axis, the lowest plasmons are: 2.89 eV (a zero at 0.36 eV is too damped) across c and none under 8 eV (a zero at 1.62 eV is too damped) along c.", "Up to 8 eV, the mean ε₂ of the transitions between bands has a local peak of 7.6 at 5.6 eV. For light polarised along c, the ε₂ of the transitions between bands is already over 1 at 0.3 eV, the lowest energy that is looked at, so no onset is given. A clear window, in which it stays under 1 just above the plasmon, is looked for only where the plasmon lies under 5 eV.", "At 633 nm, by axis, ε is −0.63 + 9.4i across c and 0.28 + 9.8i along c.", "Between 0.5 and 5 eV, a small sphere of it in water absorbs with its most prominent peak at 2.82 eV, where its cross-section for each volume is 42 μm² per μm³ and ε is −1.0 + 4.7i for the polarisation that absorbs most. The sphere's plasmon needs ε₁ near −3.5 and a small ε₂.", "From 0.36 eV to 1.03 eV, ε₁ is negative for one polarisation and positive for another, and that is the widest of several such stretches. But to count as hyperbolic it has to be larger in size than ε₂ in both, and no such range is 0.05 eV wide. Within that stretch it comes nearest at 0.77 eV, where ε is 18 + 35i across c and −14 + 28i along c."]}, "run_times": {"this_property": ["r²SCAN single point with independent-particle optics (15 atoms, 325 k-points, 175 bands, k·p interpolation between the k-points): 2.5 min on 16 vCPUs (Intel Xeon)."]}}